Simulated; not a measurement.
{"formula": "MgCdSe2", "space_group": "Cm", "property": "band gap under pressure", "method": {"name": "r²SCAN+rVV10, from cells of slightly less and more volume with the shape and atoms relaxed, at 0 K", "program": "dft", "known_error": "In our tests of r²SCAN on nine mostly stiff crystals without moments, the gap's dE/d ln V was on average 1.0 eV from the measured one and its dE/dP 7 meV per GPa, though a soft crystal's error per GPa can be many times that."}, "notes": ["The remaining notes are on the crystal's structure and ground state.", "The gap in r²SCAN+rVV10 is typically 20 to 30% too narrow, by our tests."], "structure": {"cell": {"a": 14.108, "b": 4.259, "c": 7.348, "beta": 100.14}, "sites": [["Mg", "2a", 0, 0, 0], ["Mg", "2a", 0.2521, 0, 0.752], ["Cd", "2a", 0.5024, 0, 0.5028], ["Cd", "2a", 0.7501, 0, 0.2446], ["Se", "2a", 0.068, 0, 0.6984], ["Se", "2a", 0.312, 0, 0.4428], ["Se", "2a", 0.5593, 0, 0.1789], ["Se", "2a", 0.8154, 0, 0.9283]], "relaxed_in": "r²SCAN+rVV10", "starting_structure": "a calculated one from the Alexandria database"}, "values": {"gap_slope_with_pressure_meV_per_GPa": 60.8, "gap_slope_with_log_volume_eV": -3.17, "least_direct_gap_slope_with_log_volume_eV": -3.17, "hydrostatic_bulk_modulus_GPa": 52.2}, "ground_state": {"method": "r²SCAN+rVV10", "program": "dft", "energy_above_hull_meV_per_atom": 13, "band_gap_eV": 2.02, "magnetic_order": "none"}, "notes_on_the_results": {"notes": ["With 2% less and more volume (steps of 0.02 in ln V), and the shape and atoms relaxed, the pressure changes by +1.09 and −1.00 GPa, which is a bulk modulus of 52.2 GPa. Each 1% of volume changes a by 0.33%, b by 0.33% and c by 0.34%, and the angles too.", "The r²SCAN+rVV10 gap changes by +64 meV when squeezed and by −63 meV when stretched, so dE/d ln V is −3.17 eV and dE/dP is 60.8 meV per GPa.", "The gap stays direct, so the least direct gap has nearly the same slope."]}, "run_times": {"this_property": ["r²SCAN+rVV10 relaxation in a fixed cell, 7 runs (8 atoms, 200 k-points): from 16 s (1 step) to 28 s (4 steps) on 16 vCPUs (AMD EPYC), summing to 2.7 min.", "r²SCAN+rVV10 single point with band energies, 3 runs (8 atoms, 48 k-points, bands at 29 k-points): 21 to 24 s each on 4 vCPUs (AMD EPYC), summing to 68 s.", "Together these used 48 vCPU-minutes."]}}